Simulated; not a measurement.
{"formula": "Zr4SnC3", "space_group": "P6_3/mmc", "property": "band gap", "method": {"name": "HSE06, without phonons or spin–orbit coupling", "program": "dft", "known_error": "In our tests HSE06 closed several narrow gaps, of up to 0.3 eV, and an optical one of 0.75 eV. A zero can also be false where the real crystal has a lower symmetry."}, "values": {"band_gap_eV": 0.0, "band_gap_with_spin_orbit_eV": null}, "structure": {"cell": {"a": 3.367, "c": 25.408}, "sites": [["Zr", "4e", 0, 0, 0.1543], ["Zr", "4f", "1/3", "2/3", 0.0513], ["Sn", "2c", "1/3", "2/3", 0.25], ["C", "2a", 0, 0, 0], ["C", "4f", "1/3", "2/3", 0.6089]], "relaxed_in": "r²SCAN", "starting_structure": "a guess, made by putting other elements into another crystal's structure, and relaxing or resizing it with learned potentials"}, "ground_state": {"method": "r²SCAN", "program": "dft", "energy_above_hull_meV_per_atom": 0, "band_gap_eV": 0.0, "band_gap_with_spin_orbit_eV": 0.0, "magnetic_order": "none"}, "notes_on_the_results": {"notes": ["HSE06 with spin–orbit coupling wasn't run, since so plain a metal would have no gap with it either."]}, "run_times": {"this_property": ["HSE06 single point with band energies (16 atoms, 128 k-points, bands at 7 k-points): 61 s on 16 vCPUs (AMD EPYC)."]}}